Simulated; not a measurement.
{"series": "A metal's adatom takes a ligand from the terrace and desorbs (the metal and its face: Ta on Ta(110); the element that it takes: Br; the atoms of that element that it already has: 2; its other ligands, which are O atoms: 0)", "what_changes": "the atoms of that element on the cell's terrace", "about": "These values are gathered from the members' own records, and the series may have further members that aren't given here. A pair of members is compared in the methods that have both. The methods disagree on it if two put it in opposite orders, each by more than any stated margin, and it's otherwise too close to tell if one is within that margin. Signs are counted likewise. A percentage is null where the mean size is within the margin. Agreement between methods doesn't show that they're right.", "quantities": [{"quantity": "the reaction energy of the ligand's uptake, to the lowest adsorbed product found, in eV", "methods_and_checks": ["Plane-wave PAW DFT on slabs in the DFT code, with no zero-point terms. A learned potential proposed the structures, r²SCAN+rVV10 converged them, and any other method is a single point on those. This sort of step hasn't been checked against measurements. In a related check of 14 measured bonds of H, O, Cl and I atoms to metals, r²SCAN+rVV10 overbound by a mean 12% (28% in the four with a halogen), where RPBE erred by 5%. RPBE has no dispersion term, so can put a state that dispersion binds, as it does a large adsorbed molecule, far too high. The methods' agreement is therefore also counted without it."], "members": [{"member": "1", "note": "Its own record lists a doubt. One of its adsorbed product's ligands still sits in a hollow of the terrace.", "r²SCAN+rVV10": 0.58, "rev-vdW-DF2": 0.48, "RPBE": 0.57}, {"member": "4", "note": "Its own record lists a doubt.", "r²SCAN+rVV10": 0.26, "rev-vdW-DF2": 0.32, "RPBE": 0.58}], "agreement": {"margin": 0.03, "all methods but RPBE": {"on_each_member's_sign": {"agree": 2, "disagree": 0}, "on_each_pair's_order": {"agree": 1, "disagree": 0}}, "all methods": {"on_each_member's_sign": {"agree": 2, "disagree": 0}, "on_each_pair's_order": {"agree": 0, "disagree": 0, "too_close_to_tell": 1}}, "rev-vdW-DF2 against r²SCAN+rVV10": {"on_each_member's_sign": {"agree": 2, "disagree": 0}, "on_each_pair's_order": {"agree": 1, "disagree": 0}, "mean_difference": -0.02, "mean_absolute_difference_as_percent_of_the_mean_size": 19.0, "mean_absolute_difference_in_changes_between_members_as_percent_of_their_mean_size": 50.0}, "RPBE against r²SCAN+rVV10": {"on_each_member's_sign": {"agree": 2, "disagree": 0}, "on_each_pair's_order": {"agree": 0, "disagree": 0, "too_close_to_tell": 1}, "mean_difference": 0.155, "mean_absolute_difference_as_percent_of_the_mean_size": 39.3, "mean_absolute_difference_in_changes_between_members_as_percent_of_their_mean_size": 103.1}}}, {"quantity": "the desorption energy of the lowest adsorbed product found, in eV", "methods_and_checks": ["Plane-wave PAW DFT on slabs in the DFT code, with no zero-point terms. A learned potential proposed the structures, r²SCAN+rVV10 converged them, and any other method is a single point on those. This sort of step hasn't been checked against measurements. In a related check of 14 measured bonds of H, O, Cl and I atoms to metals, r²SCAN+rVV10 overbound by a mean 12% (28% in the four with a halogen), where RPBE erred by 5%. RPBE has no dispersion term, so can put a state that dispersion binds, as it does a large adsorbed molecule, far too high. The methods' agreement is therefore also counted without it."], "members": [{"member": "1", "note": "Its own record lists a doubt. One of its adsorbed product's ligands still sits in a hollow of the terrace.", "r²SCAN+rVV10": 6.04, "rev-vdW-DF2": 5.6, "RPBE": 3.64}, {"member": "4", "note": "Its own record lists a doubt.", "r²SCAN+rVV10": 5.62, "rev-vdW-DF2": 5.32, "RPBE": 3.31}], "agreement": {"margin": 0.03, "all methods but RPBE": {"on_each_member's_sign": {"agree": 2, "disagree": 0}, "on_each_pair's_order": {"agree": 1, "disagree": 0}}, "all methods": {"on_each_member's_sign": {"agree": 2, "disagree": 0}, "on_each_pair's_order": {"agree": 1, "disagree": 0}}, "rev-vdW-DF2 against r²SCAN+rVV10": {"on_each_member's_sign": {"agree": 2, "disagree": 0}, "on_each_pair's_order": {"agree": 1, "disagree": 0}, "mean_difference": -0.37, "mean_absolute_difference_as_percent_of_the_mean_size": 6.3, "mean_absolute_difference_in_changes_between_members_as_percent_of_their_mean_size": 33.3}, "RPBE against r²SCAN+rVV10": {"on_each_member's_sign": {"agree": 2, "disagree": 0}, "on_each_pair's_order": {"agree": 1, "disagree": 0}, "mean_difference": -2.35, "mean_absolute_difference_as_percent_of_the_mean_size": 40.4, "mean_absolute_difference_in_changes_between_members_as_percent_of_their_mean_size": 21.4}}}, {"quantity": "the reaction energy, to the product in the gas, in eV", "methods_and_checks": ["Plane-wave PAW DFT on slabs in the DFT code, with no zero-point terms. A learned potential proposed the structures, r²SCAN+rVV10 converged them, and any other method is a single point on those. This sort of step hasn't been checked against measurements. In a related check of 14 measured bonds of H, O, Cl and I atoms to metals, r²SCAN+rVV10 overbound by a mean 12% (28% in the four with a halogen), where RPBE erred by 5%. RPBE has no dispersion term, so can put a state that dispersion binds, as it does a large adsorbed molecule, far too high. The methods' agreement is therefore also counted without it."], "members": [{"member": "1", "note": "Its own record lists a doubt. One of its adsorbed product's ligands still sits in a hollow of the terrace.", "r²SCAN+rVV10": 6.62, "rev-vdW-DF2": 6.08, "RPBE": 4.22}, {"member": "4", "note": "Its own record lists a doubt.", "r²SCAN+rVV10": 5.87, "rev-vdW-DF2": 5.64, "RPBE": 3.89}], "agreement": {"margin": 0.03, "all methods but RPBE": {"on_each_member's_sign": {"agree": 2, "disagree": 0}, "on_each_pair's_order": {"agree": 1, "disagree": 0}}, "all methods": {"on_each_member's_sign": {"agree": 2, "disagree": 0}, "on_each_pair's_order": {"agree": 1, "disagree": 0}}, "rev-vdW-DF2 against r²SCAN+rVV10": {"on_each_member's_sign": {"agree": 2, "disagree": 0}, "on_each_pair's_order": {"agree": 1, "disagree": 0}, "mean_difference": -0.385, "mean_absolute_difference_as_percent_of_the_mean_size": 6.2, "mean_absolute_difference_in_changes_between_members_as_percent_of_their_mean_size": 41.3}, "RPBE against r²SCAN+rVV10": {"on_each_member's_sign": {"agree": 2, "disagree": 0}, "on_each_pair's_order": {"agree": 1, "disagree": 0}, "mean_difference": -2.19, "mean_absolute_difference_as_percent_of_the_mean_size": 35.1, "mean_absolute_difference_in_changes_between_members_as_percent_of_their_mean_size": 56.0}}}]}